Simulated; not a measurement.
{"formula": "Cr2AlC", "space_group": "P6_3/mmc", "property": "relaxed structure and ground state", "method": {"name": "r²SCAN+D4", "program": "dft", "in_general": "The crystal is relaxed with density functional theory in a plane-wave PAW code, using r²SCAN+D4, with spin. That is r²SCAN, a meta-GGA functional, with the D4 correction for dispersion forces. DFT starts from a learned potential's guess (PET-MAD or PET-OMat) where that lies near the starting structure, and from the starting structure too where the guess goes far. A few collinear magnetic orders are tried wherever a moment survives, and the relaxation keeps the starting symmetry unless such an order lowers it. All this is at 0 K, for perfectly ordered crystals, without zero-point energy, spin–orbit coupling or a Hubbard U. D4 adds an attraction between pairs of atoms, whose strength goes by their elements, their numbers of neighbours and their estimated charges, and a term for triples. For many elements the pairs' strength can change abruptly with the number of neighbours, which put steps of up to 40 meV per atom in the energies of their measured crystals as we scaled the cells. Such steps turned up with Be, Na, Mg, K, Ca, Cr, Mn, Fe, Co, Ni, Rb, Sr, Tc, Ru, Pd, In, Sn, Cs, Ba, Eu, Re, Os, Tl and Pb, though seldom with some of them. Smaller ones, of up to about 7 meV per atom, also turned up with some of the other elements, most often Mo and W.", "caveats": ["In our tests, without D4, r²SCAN made most magnetic metals' net moments too large, a few by over half. A weak moment can be several times too large, and even a large one may not be real.", "r²SCAN puts the magnetic metals Cr, Fe and Co too low in energy beside many of their compounds, so one that has been made can seem unstable, most of all where that element is among its competing phases. In our tests, the formation energies of CoSb, Co₂P, Zr₂Co, HfCo₂, FeGe, FeSi and Cr₃Si lay about 0.1 to 0.2 eV per atom above measured ones, but those of Pt's alloys with Cr or Fe (CrPt₃, FePt, FePt₃ and Fe₃Pt) lay about as far below."]}, "notes": ["r²SCAN puts the magnetic metals Cr, Fe and Co too low in energy beside many of their compounds, so one that has been made can seem unstable, most of all where that element is among its competing phases. In our tests, the formation energies of CoSb, Co₂P, Zr₂Co, HfCo₂, FeGe, FeSi and Cr₃Si lay about 0.1 to 0.2 eV per atom above measured ones, but those of Pt's alloys with Cr or Fe (CrPt₃, FePt, FePt₃ and Fe₃Pt) lay about as far below.", "In our tests, without D4, r²SCAN made most magnetic metals' net moments too large, a few by over half. A weak moment can be several times too large, and even a large one may not be real.", "The dispersion term of r²SCAN+D4 can change abruptly with an atom's number of neighbours. As we scaled measured crystals' cells, this put steps of up to 41 meV per atom in the energies of some with Cr. We didn't check this crystal or its elements' references for such a step. One could make its cell and energy wrong."], "values": {"volume_Å3_per_atom": 11.15, "density_g_per_cm3": 5.32, "formation_energy_eV_per_atom": -0.146, "band_gap_eV": 0.0, "magnetic_order": "antiferromagnetic", "net_spin_moment_μB_per_formula_unit": 0.0, "largest_atomic_spin_moment_μB": 1.29}, "structure": {"cell": {"a": 2.842, "c": 12.752}, "sites": [["Cr", "4f", "1/3", "2/3", 0.5859], ["Al", "2c", "1/3", "2/3", 0.25], ["C", "2a", 0, 0, 0]], "relaxed_in": "r²SCAN+D4", "starting_structure": "a calculated one from the Materials Project", "before_relaxation": {"space_group": "P6_3/mmc", "cell": {"a": 2.825, "c": 12.601}, "sites": [["Cr", "4f", "1/3", "2/3", 0.5851], ["Al", "2c", "1/3", "2/3", 0.25], ["C", "2a", 0, 0, 0]]}}, "notes_on_the_results": {"notes": ["Relaxed Cr₂AlC: space group P6_3/mmc, 8 atoms in the primitive cell, 11.15 Å³ per atom, 5.32 g/cm³", "Neighbours: Cr has 3 C at 1.97 Å, 3 Al at 2.66 Å and 9 Cr (3 at 2.74 and 6 at 2.84 Å). Al has 6 Cr at 2.66 Å and 6 Al at 2.84 Å [anticuboctahedron]. C has 6 Cr at 1.97 Å [CCr₆ octahedron].", "Formation energy: −0.146 eV per atom, from antiferromagnetic bcc Cr (space group Im-3m), fcc Al (space group Fm-3m) and graphite (space group P6_3/mmc).", "Magnetism: antiferromagnetic, with no net moment. Spins are opposed in 2/3 of the Cr–Cr pairs at 2.74 Å and in 2/3 at 2.84 Å. The spins form alternating (110) layers, 1.4 Å apart. The moments within atomic spheres, whose radii are about 0.4 of each atom's shortest bond and so grow with it, are Cr ±1.29, C ±0.09 μB.", "This is the lowest state found from 15 collinear starts. On the structure relaxed from parallel spins, rougher runs with fewer k-points give the states these energies in meV per Cr, by the share of Cr–Cr pairs that are opposed: this order (2/3 at 2.70 Å and none at 4.19 Å), −56; 1/3 at 2.70 Å and none at 4.19 Å (0.9 μB on Cr), −30; parallel (0.6 to 1.1 μB on Cr), −0.6; parallel (0.8 μB on Cr), 0; all at 2.70 Å and none at 4.19 Å (1.0 μB on Cr), +14.2. With each relaxed and with the full k-points, this state lies 70 meV per Cr below the state that is the list's zero. The list leaves out further states, from +39 up.", "This order strains the crystal by up to 0.2% and shifts atoms by up to 0.04 Å, which is averaged out in the structure above.", "Band gap (r²SCAN+D4): none, so it is a metal. The density of states at the Fermi level, averaged over about 0.1 eV, is 0.44 per eV per atom."]}, "run_times": {"this_calculation": ["r²SCAN+D4 single point, 10 runs (8 atoms): from 6 s (441 k-points, light settings) to 22 s (1,156 k-points, spin-polarised) on 4 vCPUs (Intel Xeon), summing to 1.9 min.", "r²SCAN+D4 single point, 8 runs (16 atoms, spin-polarised): from 5 s (294 k-points, light settings) to 13 s (504 k-points) on 16 vCPUs (AMD EPYC), summing to 63 s.", "r²SCAN+D4 relaxation, 5 runs (spin-polarised): from 5 s (8 atoms, 507 k-points, 5 steps) to 21 s (16 atoms, 216 k-points, 6 steps) on 16 vCPUs, summing to 58 s.", "r²SCAN+D4 single point, 3 runs (8 atoms, 441 k-points, spin-polarised, light settings): 27 s to 3.5 min each on 4 vCPUs (Intel Xeon), summing to 6.5 min.", "r²SCAN+D4 single point with band energies (16 atoms, 504 k-points, bands at 222 k-points, spin-polarised): 18 s on 16 vCPUs (AMD EPYC).", "Together these used 71 vCPU-minutes."]}}